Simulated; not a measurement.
{"formula": "Sr3Mg3Ga2", "space_group": "Pnma", "property": "electric field gradients and quadrupole couplings", "method": {"name": "r²SCAN", "program": "dft", "known_error": "In our tests on 74 crystals, 83 quadrupole couplings of various elements lay typically 10% from the measured ones, and within 25% four times in five, though small ones can be far off."}, "notes": ["The gradients are for atoms at rest. Vzz is the tensor's principal value of largest size. A coupling is the size of eQVzz/h, for the isotope's tabulated quadrupole moment Q (Stone, IAEA, INDC(NDS)-0833, 2021). A site's number counts its element's sites in the structure's order."], "caution": "Some of these results are doubtful; see the notes after them.", "structure": {"cell": {"a": 8.805, "b": 17.211, "c": 6.397}, "sites": [["Sr", "4c", 0.1654, 0.25, 0.1407], ["Sr", "8d", 0.0356, 0.1079, 0.6144], ["Mg", "4c", 0.3291, 0.25, 0.618], ["Mg", "8d", 0.1689, 0.0346, 0.1101], ["Ga", "8d", 0.1206, 0.6065, 0.8836]], "relaxed_in": "r²SCAN", "starting_structure": "a calculated one from the Alexandria database"}, "values": {"sites": {"Sr1": {"Vzz_1e21_V_per_m2": 5.05, "asymmetry": 0.26, "isotope": "87Sr", "quadrupole_coupling_size_MHz": 37.2, "highest_NQR_line_MHz": 6.17}, "Sr2": {"Vzz_1e21_V_per_m2": -3.41, "asymmetry": 0.9, "isotope": "87Sr", "quadrupole_coupling_size_MHz": 25.1, "highest_NQR_line_MHz": 3.9}, "Mg1": {"Vzz_1e21_V_per_m2": 0.8, "asymmetry": 0.82, "isotope": "25Mg", "quadrupole_coupling_size_MHz": 3.87, "highest_NQR_line_MHz": 1.05}, "Mg2": {"Vzz_1e21_V_per_m2": 1.68, "asymmetry": 0.42, "isotope": "25Mg", "quadrupole_coupling_size_MHz": 8.1, "highest_NQR_line_MHz": 2.36}, "Ga": {"Vzz_1e21_V_per_m2": 1.44, "asymmetry": 0.87, "Vzz_axis": "at 43° to its shortest bond (to Mg)", "isotope": "69Ga", "quadrupole_coupling_size_MHz": 5.97, "highest_NQR_line_MHz": 3.34}}}, "ground_state": {"method": "r²SCAN", "program": "dft", "energy_above_hull_meV_per_atom": 61, "magnetic_order": "none"}, "notes_on_the_results": {"notes": ["By Löwdin's projections, Ga's p orbital along the axis of Vzz holds 1.05 electrons, and the two across it 1.07 each on average. These counts move charge from anions to cations, so they compare only between sites with like neighbours, and to about 0.03 electron. In our tests an imbalance of under 0.2 electron followed the gradient poorly.", "At Sr1, Sr2, Mg1 and Mg2, a coarser mesh of k-points may change the gradient by up to a quarter, or by 0.04 × 10²¹ V/m² where it is small.", "Where the asymmetry is near 1, Vzz's sign and axis say little.", "The remaining notes are on the crystal's structure and ground state.", "No moments are counted, by the atomic spheres and the net moment, but the run that gives the ground state's energy is spin-polarised, which the real crystal may not be. Its spin density's absolute value adds up to 0.11 μB per atom. Other results here may be for a state without spin."]}, "run_times": {"this_property": ["r²SCAN single point with electric field gradients, 2 runs (32 atoms): 31 s (60 k-points) and 41 s (96 k-points) on 16 vCPUs (Intel Xeon).", "r²SCAN single point, 2 runs (32 atoms, 96 k-points, spin-polarised): 9.8 to 11 min each on 16 vCPUs (Intel Xeon).", "Together these used 5.9 vCPU-hours."]}}